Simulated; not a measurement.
{"formula": "Ca2Au4ZnAl3", "space_group": "P-4m2", "property": "orbital make-up of the electronic states", "method": {"name": "r²SCAN, with Löwdin's projections of the states", "program": "our DFT code", "known_error": "In our tests on 61 crystals, our DFT code and VASP agreed within 0.05 eV on a centre and 1 point on a share nine times in ten, but another choice of orbitals often changes a share by 10 to 60% of itself, and typically moves a centre by 0.1 eV, or by 0.3 for an early metal's d and 0.7 for a metal's p."}, "notes": ["Our DFT code projects the states on free atoms' orbitals, made orthogonal by Löwdin's method, and our own script averages over energy, so counts and shares are approximate.", "A shell's centre is the mean energy of the middle 80% of its filled states, over all its element's atoms, and its marks are the means around their 10% and 90% points. Its count includes its share of the bonds, so a formally empty shell has one too.", "In our tests against measurement (in arXiv:1505.05245 and arXiv:2007.11150), r²SCAN put the d states of Zn and Cd 1.6 to 3.2 eV too high.", "Energies are from the Fermi level, and states are counted down to −12 eV, or −17 for Zn 3d and Al 3p. A shell may have gaps between its marks, so its centre is a mean and needn't be a level. Weight in a distant band can pull a mark far out, and the centre too.", "Densities of states are of both spins, and are converged to about 5%, except beside narrow peaks and in dips. Those at the Fermi level are averaged over about 0.1 eV, so beside a steep edge they take in its tail.", "The rest of the states lies in shells that aren't named, such as most elements' outer s, or in no orbital, as between the atoms. Most metals' empty p shells aren't projected on, so their neighbours' counts and shares take in part of that weight.", "The empty d shell of Ca is projected on for the shares, and not for the counts.", "The d shell of Ca is wide enough to take in part of the neighbours' states, so its weight at the Fermi level can be too high.", "These states are calculated without spin–orbit coupling, which would split Au 5d."], "values": {"filled_shells": {"Au 5d": {"electrons_per_atom": 9.7, "centre_eV": -5.39, "lower_mark_eV": -6.6, "upper_mark_eV": -4.2}, "Zn 3d": {"electrons_per_atom": 10.0, "centre_eV": -7.56, "lower_mark_eV": -7.7, "upper_mark_eV": -6.5}, "Al 3p": {"electrons_per_atom": 2.7, "centre_eV": -3.11, "lower_mark_eV": -6.8, "upper_mark_eV": -0.4}}, "states_at_the_fermi_level_per_eV_per_atom": 0.46, "mean_states_per_eV_per_atom_in_ranges_from_the_fermi_level": {"−1.5 to 0 eV": 0.39, "−0.3 to 0 eV": 0.47, "0 to 0.3 eV": 0.44, "0 to 1.5 eV": 0.37}, "shares_at_the_fermi_level_percent": {"Al 3p": 40, "Ca 3d": 24, "Au 5d": 8, "the rest": 28}, "states_at_the_fermi_level_per_eV_per_atom_of_its_element": {"Ca 3d": 0.55, "Au 5d": 0.092, "Zn 3d": 0.009, "Al 3p": 0.61}}, "structure": {"cell": {"a": 4.416, "c": 10.337}, "sites": [["Ca", "2g", 0, 0.5, 0.25], ["Au", "1a", 0, 0, 0], ["Au", "1b", 0.5, 0.5, 0], ["Au", "2g", 0, 0.5, 0.6323], ["Zn", "1c", 0.5, 0.5, 0.5], ["Al", "1d", 0, 0, 0.5], ["Al", "2g", 0, 0.5, 0.8728]], "relaxed_in": "r²SCAN", "starting_structure": "a calculated one from the Alexandria database"}, "ground_state": {"method": "r²SCAN", "program": "our DFT code", "energy_above_hull_meV_per_atom": 11, "magnetic_order": "none"}, "notes_on_the_results": {"notes": ["Within 1.5 eV of the Fermi level the density of states, per eV and atom and averaged over about 0.1 eV, is highest (0.47) at −0.15 eV. Within 1.5 eV of the Fermi level it is lowest (0.29) at +1.25 eV."]}, "run_times": {"this_property": ["Our DFT code, r²SCAN single point with density of states, 2 runs (10 atoms, 256 k-points, 1,575-point k-mesh for the density of states): 28 to 34 s each on 16 vCPUs (AMD EPYC).", "Of these, the runs added for the analysis of the shells (methods run: r²SCAN) used 9.1 vCPU-minutes.", "Of these, the runs added for the analysis of the Fermi level (methods run: r²SCAN) used 7.5 vCPU-minutes.", "A calculation may also rest on runs that weren't added for it."]}}